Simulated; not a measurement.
{"formula": "YAgGa6", "space_group": "P4/mmm", "property": "optical response and colour of a metal", "method": {"name": "r²SCAN", "program": "dft", "known_error": "In our tests on 21 metals, its reflectance near 633 nm missed the measured one by 4 percentage points in the median, but by 19 to 28 in copper, TiN and AuAl₂, and in an earlier test by 38 in VN."}, "notes": ["The spectrum is that of independent particles, without local fields or spin–orbit coupling. The free electrons' damping isn't calculated, but taken as 0.1 eV. The transitions between bands are smeared by 0.1 eV, and their lifetimes, which would smooth peaks and dips, are left out.", "A reflectance is a flat surface's at normal incidence, and the colour is that of its mirror reflection in daylight. They and ε are means over polarisations. The film is free-standing and has that mean ε, and the sunlight is AM1.5G. The sphere is far smaller than the wavelength, and a value for a range is a mean over photon energy. The dip is the lowest clear local minimum from 390 to 750 nm, and its place is only rough.", "The lowest plasmon is taken as the first energy at which ε₁ rises through zero with an ε₂ under 2, or under 5 if that zero is sharp. The strongest peak of energy loss can lie far higher. Over 8 eV ε₁ often grazes zero, so the plasmon can be many eV wide, and another zero could have counted. Its energy hasn't been tested against measurement."], "structure": {"cell": {"a": 4.491, "c": 7.578}, "sites": [["Y", "1a", 0, 0, 0], ["Ag", "1b", 0, 0, 0.5], ["Ga", "2h", 0.5, 0.5, 0.157], ["Ga", "4i", 0, 0.5, 0.3212]], "relaxed_in": "r²SCAN", "starting_structure": "a calculated one from the Alexandria database"}, "values": {"unscreened_plasma_energy_of_free_electrons_eV": 4.53, "least_unscreened_plasma_energy_over_polarisations_eV": 3.55, "polarisation_of_plasmon_and_onset": "across c", "lowest_plasmon_eV": 13.43, "interband_onset_eV": null, "reflectance_percent": {"450 nm": 65, "550 nm": 62, "633 nm": 62, "650 nm": 62}, "permittivity_at_633_nm": {"ε1": -2.3, "ε2": 27}, "dip_in_reflectance": {"wavelength_nm": 620, "reflectance_percent": 62}, "interband_ε2": {"0.5 eV": 138, "0.75 eV": 89, "1 eV": 44, "1.25 eV": 38, "1.5 eV": 28, "2 eV": 28, "3 eV": 21, "5 eV": 5.3}, "plasmonic_quality_−ε1/ε2_at_633_nm": 0.08, "colour_CIELAB": {"L*": 83, "a*": 1, "b*": -3, "C*": 3}, "sunlight_absorbed_by_an_opaque_piece_percent": 32, "daylight_through_a_10_nm_film_percent": 15, "width_of_hyperbolic_range_eV": 0.0, "absorption_of_a_small_sphere_in_water_um2_per_um3": {"400 to 700 nm": 9.6, "700 to 1350 nm": 3.4}, "mean_interband_ε2_from_800_to_2500_nm": 61}, "ground_state": {"method": "r²SCAN", "program": "dft", "energy_above_hull_meV_per_atom": 56, "magnetic_order": "none"}, "notes_on_the_results": {"notes": ["The free electrons' plasma energy is 4.53 eV (4.9 across c and 3.5 along c). The plasmon is given for light polarised across c, where the crystal conducts best. With the transitions between bands, the lowest plasmon lies at 13.43 eV, where that polarisation's ε₁ rises through zero and ε₂, with the free electrons' part, is 0.35.", "For light polarised across c, the ε₂ of the transitions between bands is already over 1 at 0.3 eV, the lowest energy that is looked at, so no onset is given. A clear window, in which it stays under 1 just above the plasmon, is looked for only where the plasmon lies under 5 eV.", "At 633 nm, by axis, ε is −8.0 + 24i across c and 9.2 + 34i along c. Depending on the polarisation, it reflects 63% across c and 59% along c, a contrast of 5 points by the unrounded values.", "The absorption of a small sphere of it in water has no strong, clear peak between 0.5 and 5 eV, but rises to 68 μm² per μm³ by 5 eV. The sphere's plasmon needs ε₁ near −3.5 and a small ε₂.", "From 0.73 eV to 2.22 eV, ε₁ is negative for one polarisation and positive for another, and that is the widest of several such stretches. But to count as hyperbolic it has to be larger in size than ε₂ in both, and no such range is 0.05 eV wide. Within that stretch it comes nearest at 1.80 eV, where ε is −11 + 24i across c and 10 + 30i along c."]}, "run_times": {"this_property": ["r²SCAN single point with independent-particle optics (8 atoms, 384 k-points, 192-point k-mesh for the optics, 105 bands, k·p interpolation between the k-points): 56 s on 4 vCPUs (AMD EPYC)."]}}